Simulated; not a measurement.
{"material": "amorphous Hf₅₀La₃₉Zr₁₁ oxynitride with 13% N", "nominal_atomic_percent": {"Hf": 18.55, "La": 14.47, "N": 8.18, "O": 54.72, "Zr": 4.08}, "how_its_cells_were_made": "The learned potential PET-MAD-S 1.6 cooled 6 melts of about 97 atoms (starting temperature 4300 to 4500 K) at 96 to 99 K/ps, with its pressure corrected to DFT's, to 45% of their starting temperature, and then to 300 K in a few ps. VASP, in r²SCAN+rVV10 without spin, then relaxed each glass's atoms and volume at 0 K. Springs kept the hot anions from pairing. So fast a quench leaves more disorder than a real glass has, and the composition may really crystallise or unmix.", "cell": "Number 1 of 6. One cell's values scatter about the glass's.", "atoms_in_the_cell": {"Hf": 18, "La": 14, "N": 8, "O": 53, "Zr": 4}, "structure": {"method": "A learned potential's quench, last relaxed in r²SCAN+rVV10 by our DFT code.", "cubic_cell_side_angstrom": 11.222, "positions_angstrom": {"Hf": [[6.49, 10.84, 1.3], [8.47, 11.18, 7.13], [11.14, 1.58, 1.91], [8.54, 6.73, 6.07], [5.03, 1.46, 6.22], [2.96, 1.6, 0.82], [9.61, 2.55, 9.47], [5.96, 7.22, 0.69], [9.34, 10.75, 10.3], [8.48, 3.26, 1.27], [2.59, 6.91, 1.82], [9.36, 7.03, 0.4], [4.19, 4.37, 10.86], [7.81, 3.19, 6.38], [9.59, 4.83, 3.67], [5.55, 2.48, 2.73], [3.06, 6.9, 5.48], [3.09, 6.84, 9.32]], "La": [[0.22, 4.84, 7.29], [0.62, 4.71, 11.14], [6.73, 8.77, 8.9], [8.17, 0.7, 3.84], [7.35, 5.19, 9.33], [6.17, 5.79, 3.69], [0.51, 9.51, 1.11], [1.66, 1.55, 8.74], [6.04, 1.28, 9.4], [0.19, 9.68, 5.1], [2.5, 3.68, 4.04], [3.24, 9.97, 7.34], [3.61, 10.61, 3.3], [11.18, 8.3, 8.72]], "N": [[6.09, 3.21, 7.48], [9.69, 2.62, 3.06], [10.05, 8.83, 10.8], [8.2, 4.86, 5.28], [9.13, 1.58, 5.99], [2.9, 5.79, 0.15], [8.32, 1.06, 8.83], [4.28, 5.08, 8.95]], "O": [[2.66, 2.94, 10.51], [10.28, 2.72, 0.3], [4.68, 6.88, 2.23], [9.02, 3.88, 7.94], [4.06, 1.15, 7.98], [2.29, 8.72, 9.81], [0.95, 10.08, 7.31], [7.57, 7.34, 10.57], [2.48, 0.16, 10.55], [7.74, 7.28, 1.95], [1.21, 6.22, 9.0], [7.92, 3.22, 10.51], [9.52, 5.13, 1.62], [10.79, 0.76, 9.52], [10.37, 7.04, 6.88], [4.57, 0.22, 0.7], [5.78, 0.31, 3.16], [0.23, 3.42, 9.12], [7.34, 10.63, 10.69], [0.18, 0.64, 4.0], [6.52, 0.01, 6.98], [6.52, 2.22, 4.85], [3.6, 1.74, 2.93], [10.55, 9.03, 3.05], [3.93, 11.21, 5.47], [4.79, 2.78, 0.82], [5.46, 9.17, 1.04], [4.81, 7.75, 10.25], [2.81, 8.89, 1.5], [3.78, 2.97, 5.9], [2.38, 5.25, 6.33], [0.57, 6.95, 1.18], [7.32, 7.74, 4.85], [7.35, 6.85, 7.67], [9.01, 9.65, 8.37], [3.4, 7.63, 7.43], [5.97, 5.27, 0.11], [1.63, 0.32, 1.84], [4.63, 4.1, 3.43], [4.91, 10.21, 9.25], [4.86, 6.06, 5.66], [1.42, 2.98, 1.75], [11.18, 4.25, 4.73], [0.92, 2.46, 6.55], [2.41, 6.12, 3.67], [9.68, 6.77, 4.18], [2.5, 8.81, 4.97], [7.19, 3.99, 2.63], [7.27, 1.6, 1.56], [7.9, 10.04, 2.46], [10.09, 0.13, 0.93], [9.01, 9.96, 5.24], [9.75, 5.8, 10.18]], "Zr": [[4.49, 4.52, 7.01], [8.64, 8.5, 3.48], [3.8, 9.73, 10.88], [10.84, 2.19, 5.11]]}}, "density": {"method": "The volume that VASP's r²SCAN+rVV10 gave after the learned potential's quench.", "known_error": "It was 4% from the measured density (root mean square) in 45 oxide glasses and dense films.", "g_per_cm3": 7.62}, "thermal_conductivity": {"method": "Calculated by the harmonic theory of Allen and Feldman, in r²SCAN+rVV10 without spin, by our plane-wave PAW DFT code. That relaxed the cell's atoms again at its volume, to 0.003 eV/Å, and found its force constants by perturbation theory, at 500 eV and Γ. They were interpolated to 4×4×4 wavevectors, with the long-ranged forces of the Born charges. A mode's diffusivity sums its couplings to the others by the heat flux, and we gave that sum's delta function a Gaussian's standard deviation of 0.98 meV, which is four spacings of the lower half of the modes. The modes have Bose–Einstein statistics, and the structure is frozen at every temperature. Anharmonicity, the long free paths of sound waves, any electrons' heat and a film's interfaces are left out.", "known_error": "It usually reads low, and it failed its check on films. For about 55 bulk oxide glasses at room temperature, it gave a median 0.8 of the measured value, and 0.65 to 1.1 for eight in ten. About a quarter of those were measured as diffusivities, which we multiplied by our own heat capacities. For 19 oxide and nitride films the median was 0.8 too, but that range was 0.5 to 1.6, and it predicted the changes between one laboratory's films no better than assuming none. In–Zn and In–Ga–Zn oxides read 0.45 to 0.75, and no oxide of Hf or Zr could be checked. Other temperatures are nearly unchecked, and the cold values can be much lower still, as Si₃N₄'s was at 100 K.", "at_300_k_w_per_m_k": 0.751, "along_x_y_and_z_at_300_k_w_per_m_k": [0.725, 0.747, 0.782], "by_temperature_w_per_m_k": {"100 K": 0.406, "150 K": 0.543, "200 K": 0.639, "250 K": 0.706, "300 K": 0.751, "400 K": 0.806, "500 K": 0.836, "600 K": 0.854}}, "dielectric_response": {"method": "Perturbation theory in r²SCAN+rVV10 by our DFT code, on a shifted 2×2×2 mesh, with the ions' part from the harmonic modes at Γ. One soft mode can dominate that part in a cell.", "known_error": "These weren't themselves checked against measurements. In 356 oxide cells both constants were a median 2% above those of a method in VASP, whose static constant erred by about 25% against measured oxides. That one was 1.6 to 1.8 times too high for five of nine films with much La or Zr, and only 0.4 to 0.6 of the four highest measured constants, those of Nb₂O₅, SrTa₂O₆, LaLuO₃ and a bismuth borate.", "electronic_dielectric_constant": 4.62, "static_dielectric_constant": 22.8, "mean_born_charges_e": {"Hf": 4.74, "La": 4.21, "N": -3.14, "O": -2.61, "Zr": 4.77}}, "run_times": ["r²SCAN+rVV10 relaxation, perturbation theory with a field and Allen–Feldman sums in our DFT code (97 atoms): 796 s on 16 vCPUs (AMD EPYC)."]}